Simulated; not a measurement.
{"formula": "C9H17CoN6", "space_group": "P-1", "property": "relaxed structure and formation energy", "method": {"name": "r²SCAN+rVV10", "program": "dft", "known_error": "On molecular and organic crystals with hydrogen in our tests, none with a Hubbard U, it put 14 formation energies 0.1 eV per atom below their measured enthalpies, and made volumes 5% too small, on average. Its competing phases and elements may have used any of our builds. Put on one zero, their energies agreed within 0.13 meV per atom in nine of ten, but about one magnetic run in fifty ended in another state."}, "notes": ["The hull is built from a list of measured and predicted phases of these elements, in the same method. Most of those were relaxed by a learned potential and then loosely by DFT, which in a few left the potential's cell as it was.", "In our tests the cohesive energies of 22 transition metals missed by 0.4 eV per atom on average, and a compound carries its elements' errors in proportion.", "The formation energy leaves out zero-point energy, which matters with so much hydrogen, and in our tests those of compounds rich in N–H bonds lay 0.06 to 0.19 eV per atom below their measured enthalpies.", "The cohesive energy is relative to free atoms, and not to free molecules.", "An organic compound can lie far above the hull and still keep, since its bonds change only over high barriers.", "The groups are judged by their atoms' distances, and leave out bonds to metals.", "A label such as C1 counts that element's sites, in the structure's order.", "The formation energy is relative to ferromagnetic fcc Co (lower in r²SCAN+rVV10 than its usual form), graphite, N₂ molecules and H₂ molecules.", "Our list of phases has no other structure of this formula, so none was compared.", "In a crystal of molecules, the gap in r²SCAN+rVV10 was typically 35 to 45% narrower than by G₀W₀ in our tests."], "values": {"formation_energy_eV_per_atom": -0.105, "energy_above_hull_meV_per_atom": 147, "cohesive_energy_eV_per_atom": 4.43, "band_gap_eV": 3.53, "gap_is_direct": false, "least_direct_gap_eV": 3.62, "density_g_per_cm3": 1.54, "volume_Å3_per_atom": 8.75, "magnetic_order": "none", "covalent_groups_of_non_metals_per_formula_unit": {"CN": 3, "C6H17N3": 1}, "dimensions_of_bonding": 0, "is_polar": false, "nearest_neighbours_Å": {"N–H": 1.02, "C–H": 1.09, "C–N": 1.16, "Co–C": 1.85}, "neighbours": {"Co": "3 C (1 at 1.85 and 2 at 1.88 Å) and 3 N (1 at 1.96 and 2 at 2.01 Å) [CoC₃N₃ octahedron, angles 85 to 95°]", "C1, C7 and C9": "1 N at 1.16 to 1.17 Å and 1 Co at 1.85 to 1.88 Å (N–C–Co 175 to 178°)", "C2, C3, C4 and C6": "2 H at 1.09 to 1.10 Å (108 to 109° apart), 1 N at 1.47 to 1.48 Å and 1 C at 1.50 to 1.51 Å (N–C–C 107 to 113°)", "C5": "2 H at 1.09 and 1.10 Å (107° apart) and 2 C at 1.51 Å (C–C–C 113°)", "C8": "3 H at 1.09 Å and 1 N at 1.47 Å", "N1": "2 H at 1.02 and 1.03 Å (108° apart), 1 C at 1.48 Å and 1 Co at 1.96 Å (C–N–Co 111°)", "N2 and N6": "1 H at 1.03 Å, 2 C at 1.47 to 1.48 Å (C–N–C 108 to 111°) and 1 Co at 2.01 Å", "N3, N4 and N5": "1 C at 1.16 to 1.17 Å", "H1, H3, H4, H5, H6, H7, H8, H10, H12, H13, H14, H15 and H16": "1 C at 1.09 to 1.10 Å", "H2, H11 and H17": "1 N at 1.03 Å, facing 1 N at 1.90 to 1.96 Å (N–H···N 150 to 163°)", "H9": "1 N at 1.02 Å, facing 1 N at 2.00 Å (N–H···N 152°)"}, "lowest_mixture_of_other_formulas": [{"formula": "NH3", "space_group": "P2_13", "share_of_atoms": 0.667, "formation_energy_eV_per_atom": -0.365, "structure_is_from": "the Materials Project"}, {"formula": "C", "share_of_atoms": 0.265}, {"formula": "C3H6N6", "space_group": "P2_1/c", "share_of_atoms": 0.038, "formation_energy_eV_per_atom": -0.23}, {"formula": "Co", "share_of_atoms": 0.03}], "energy_above_that_mixture_meV_per_atom": 147}, "structure": {"cell": {"a": 6.505, "b": 7.057, "c": 13.989, "alpha": 77.82, "beta": 79.26, "gamma": 67.89}, "sites": [["Co", "2i", 0.236, 0.4507, 0.2178], ["C", "2i", 0.018, 0.5858, 0.7032], ["C", "2i", 0.0102, 0.7755, 0.0747], ["C", "2i", 0.0646, 0.141, 0.8292], ["C", "2i", 0.0524, 0.8097, 0.3321], ["C", "2i", 0.2396, 0.7027, 0.3963], ["C", "2i", 0.2932, 0.4712, 0.4221], ["C", "2i", 0.3204, 0.1866, 0.1871], ["C", "2i", 0.4724, 0.1364, 0.3734], ["C", "2i", 0.5023, 0.5241, 0.8579], ["N", "2i", 0.0833, 0.5478, 0.0992], ["N", "2i", 0.1201, 0.7519, 0.2327], ["N", "2i", 0.1717, 0.6113, 0.6521], ["N", "2i", 0.3357, 0.5133, 0.9017], ["N", "2i", 0.3648, 0.0271, 0.1621], ["N", "2i", 0.4016, 0.3603, 0.3371], ["H", "2i", 0.0027, 0.9783, 0.325], ["H", "2i", 0.0536, 0.4965, 0.8906], ["H", "2i", 0.0934, 0.2336, 0.6356], ["H", "2i", 0.1053, -0.0269, 0.8396], ["H", "2i", 0.1249, 0.1658, 0.9721], ["H", "2i", 0.1537, 0.8148, 0.0349], ["H", "2i", 0.1422, 0.4349, 0.4513], ["H", "2i", 0.2118, 0.1769, 0.7919], ["H", "2i", 0.1881, 0.4861, 0.0405], ["H", "2i", 0.1904, 0.7656, 0.4656], ["H", "2i", 0.2447, 0.811, 0.2015], ["H", "2i", 0.3248, 0.0937, 0.4004], ["H", "2i", 0.3904, 0.735, 0.3603], ["H", "2i", 0.407, 0.4082, 0.4789], ["H", "2i", 0.4244, 0.9007, 0.5672], ["H", "2i", 0.4319, 0.9492, 0.686], ["H", "2i", 0.4526, 0.6093, 0.6845]], "relaxed_in": "r²SCAN+rVV10", "before_relaxation": {"source": "a measured one from the Crystallography Open Database", "space_group": "P-1", "cell": {"a": 6.594, "b": 7.217, "c": 14.305, "alpha": 77.61, "beta": 78.56, "gamma": 68.17}, "sites": [["Co", "2i", 0.2416, 0.4545, 0.2189], ["C", "2i", 0.0168, 0.5813, 0.7025], ["C", "2i", 0.0252, 0.7691, 0.0784], ["C", "2i", 0.0477, 0.1465, 0.8288], ["C", "2i", 0.0591, 0.8077, 0.3293], ["C", "2i", 0.2412, 0.7017, 0.3941], ["C", "2i", 0.2912, 0.4777, 0.4188], ["C", "2i", 0.3254, 0.191, 0.1897], ["C", "2i", 0.4661, 0.1477, 0.3742], ["C", "2i", 0.4947, 0.5226, 0.857], ["N", "2i", 0.095, 0.5491, 0.1024], ["N", "2i", 0.1314, 0.7471, 0.2321], ["N", "2i", 0.1676, 0.6065, 0.6549], ["N", "2i", 0.3316, 0.5114, 0.9003], ["N", "2i", 0.3692, 0.0362, 0.1676], ["N", "2i", 0.3994, 0.3667, 0.3369], ["H", "2i", 0.02, 0.9529, 0.3234], ["H", "2i", 0.0232, 0.4899, 0.8881], ["H", "2i", 0.0709, 0.2264, 0.6414], ["H", "2i", 0.0741, 0.0024, 0.8411], ["H", "2i", 0.0952, 0.1807, 0.9602], ["H", "2i", 0.1465, 0.8094, 0.0416], ["H", "2i", 0.1546, 0.4524, 0.4442], ["H", "2i", 0.1829, 0.1683, 0.7968], ["H", "2i", 0.1881, 0.493, 0.0527], ["H", "2i", 0.1973, 0.7593, 0.4534], ["H", "2i", 0.2437, 0.7938, 0.205], ["H", "2i", 0.3381, 0.114, 0.4045], ["H", "2i", 0.3743, 0.7272, 0.3618], ["H", "2i", 0.3855, 0.4249, 0.4695], ["H", "2i", 0.4335, 0.8858, 0.5795], ["H", "2i", 0.4629, 0.9273, 0.6783], ["H", "2i", 0.4723, 0.6078, 0.6831]]}}, "measured": ["Measured at an unlisted temperature: a = 6.594 Å, b = 7.217 Å, c = 14.305 Å, α = 77.61°, β = 78.56° and γ = 68.17° (Chun and Bernal, Crystal Growth & Design, 2001; COD 4505845). The relaxed volume is 5.6% smaller. In the measured cell, the relaxed fractional coordinates put every atom but H within 0.13 Å of its measured place, and every H within 0.27 Å. A measured place of H is often rough, above all where it was found with X-rays, which hardly see H and put it too near the atom that it is bonded to. One C atom's nearest N in the measured crystal lies at 1.14 Å, and in the relaxed one those two lie 1.17 Å apart. Either the calculation or the measurement may be at fault, since published coordinates are often much less sure than the cell."], "notes_on_the_results": {"notes": ["DFT reaches this structure both by itself and after a learned potential has taken the relaxation's first steps. No distortion of lower symmetry was looked for, except any that an order of spins or orbitals brings, so the crystal may be unstable against one.", "Its volume ends 6% smaller than in the measured structure from which it began. The calculation leaves out thermal and zero-point expansion.", "The strongest bonds, judged by their lengths, form separate CoC₉N₆H₁₇ groups, and the shortest contact between those is N–H at 1.90 Å. Between atoms other than H it is N–N at 2.87 Å.", "No moments survive from a start with parallel spins.", "The band gap is indirect, from the zone-boundary point k = (0.5, 0.5, 0) to Γ. The least direct gap lies at the zone-boundary point k = (0.5, 0, 0.5). Here k is in the reciprocal axes of the conventional cell."]}, "run_times": {"relaxation_and_ground_state": ["The learned potential PET-OMat, first guess at the structure, which DFT may not use (66 atoms): 27 s on 4 vCPUs (AMD EPYC).", "r²SCAN+rVV10 single point, 4 runs (66 atoms, 18 k-points, spin-polarised): 12 to 16 s each on 16 vCPUs, summing to 57 s.", "r²SCAN+rVV10 relaxation, 3 runs (66 atoms): from 15 s (12 k-points, 7 steps) to 26 s (80 k-points, 2 steps) on 16 vCPUs (AMD EPYC), summing to 65 s.", "r²SCAN+rVV10 single point with band energies, 3 runs (66 atoms, 24 k-points): from 12 s (bands at 15 k-points) to 25 s (bands at 82 k-points) on 16 vCPUs (AMD EPYC), summing to 57 s.", "Together these used 50 vCPU-minutes."]}}